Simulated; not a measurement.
{"fragment": "Ni(NO)", "formula": "NiNO", "face": "NiAl(110)", "about": "Part of a network of reactions for the thermal atomic layer deposition of NiAl on itself. The slab was cut from the crystal at rev-vdW-DF2's lattice (a = 2.881 Å), and is 6.2 Å thick, with its lowest 50% of atoms held and Al and Ni outermost. In rev-vdW-DF2 it had the lowest surface energy of 8 endings of 5 low-index faces that aren't polar, each in its smallest cell, at chemical potentials midway between those of the film's equilibria with its two neighbouring solids. In rev-vdW-DF2's tests of this slab with Cl, CO and an adatom, a finer k-mesh than the energies' moved an energy of adsorption by up to 0.02 eV (1.2%), a wider cell (where the site was the same) by 0.01 eV (1.1%), and more held layers by 0.04 eV (2.9%), where the percentages are of those energies' mean size.", "method": "Plane-wave PAW DFT. rev-vdW-DF2 made the structures and vibrations, from starts that learned potentials proposed, and r²SCAN+rVV10, optB88-vdW and RPBE are single points on those structures. optB88-vdW is close kin to rev-vdW-DF2, so their agreement shows little, and RPBE has no dispersion, so it binds large fragments too weakly. A star marks what is adsorbed. Each fragment is alone in its cell on a clean face, where a film that grows is crowded and rough. Energies are electronic, with no zero-point energy unless they say so. The slab is Al32Ni32, with its lowest 32 atoms held, in a cell of 0.94 nm² by 25 Å, with a dipole correction. Its k-mesh is 2×2 shifted for structures and 3×3 for energies, which are extrapolated from a Gaussian smearing of 0.2 eV. Each energy had a search for lower electronic states. rev-vdW-DF2's also tested for a magnet, and the other methods have spin only where it found one. Free molecules and solids were relaxed in rev-vdW-DF2 too, in cells and meshes of their own, and each method has one cutoff for them and the slab. Atoms count as bonded within 1.22 times the sum of their covalent radii plus 0.1 Å, and hollows of different stacking aren't told apart. Wavenumbers are with the slab held still, so by the reduced mass the stretch of a bond to one of its atoms is too low, by up to about half where that atom is much the lighter.", "search": "The learned potential PET-MAD relaxed 112 starts, which were made by docking it at random sites. It then tried 64 changes to the lowest. Another learned potential relaxed 144 more starts. DFT relaxed 5 of the proposed structures.", "known_errors": ["Against 9 binding energies of H, O and small molecules on Ru, Rh and Ir, derived from measurements, the mean absolute error was 0.33 eV (29% of the mean size) in rev-vdW-DF2, 0.49 (43%) in r²SCAN+rVV10, 0.33 (29%) in optB88-vdW and 0.29 (25%) in RPBE. In rev-vdW-DF2, all of them were too strong. RPBE's error is mostly that of NH₃ and two alkanes, which it binds too weakly or not at all. In rev-vdW-DF2, 7 differences between them of over 0.2 eV (0.61 on average) were 25% off, and 100% had the right sign. So rev-vdW-DF2 missed our pass mark (0.2 eV and 25%, with differences under 50% off and 85% right in sign). Trends between faces are barely tested. No measured case had a halogen, a precursor or a large ligand, or was on Mo or a compound.", "In all 26 whole reactions that were checked against tabulated enthalpies (of metal halides, carbonyls and RuO₄), all four methods put the way from the gaseous precursor to the film too far uphill, by a mean 1.6 to 1.9 eV a molecule (47% to 57% of the mean size). Their spread doesn't show this error, and how it's shared among the steps is unknown.", "A random 75 early fragments were searched again, about three times as hard and from another seed. In rev-vdW-DF2 that found a state over 0.1 eV lower (3% of a mean formation energy) in 6 of them, by at most 0.8 eV. The larger ones among them had had about 50 to 65 starts on PET-MAD, where later ones have 112."], "first_starts_that_became_something_else_on_PET-MAD": {"NiN* + O*": 3}, "formation_energy_eV": {"reaction": "Ni(solid) + NH3(g) + H2O(g) → Ni(NO)* + 2.5 H2(g)", "rev-vdW-DF2": 2.88, "r²SCAN+rVV10": 3.32, "optB88-vdW": 2.77, "RPBE": 2.95, "range": "0.55 eV, 18% of their mean size (0.55 eV without RPBE)", "signs": "agree"}, "in_rev-vdW-DF2": {"bonded": "Ni to 2 Al and 2 Ni", "bonds_to_the_slab_Å": {"Ni1–Ni(s)": [2.31, 2.46], "Ni1–Al(s)": [2.6, 2.6]}, "own_bonds_Å": {"Ni1–N2": 1.65, "N2–O3": 1.17}, "bader_charge_e": -0.29, "bader_charges_e": {"Ni1": -0.03, "N2": 0.1, "O3": -0.36}, "work_function_eV": {"clean": 4.89, "with_it": 4.85}, "d_band_centre_of_the_bonded_atoms_when_clean_eV": -1.53, "largest_move_of_a_slab_atom_Å": 0.06, "wavenumbers_cm-1": "13 20 95 96 156 280 287 592 1813", "poses_and_their_eV_above_it_on_the_structures_mesh": [["Ni to 2 Al and 2 Ni", 0.0], ["Ni to 2 Al and 1 Ni", 0.15], ["Ni to 2 Al and 2 Ni; N to 1 Ni", 0.23]], "structure_Å": "Ni1 0.00 0.00 1.67; N2 0.37 0.54 3.18; O3 0.73 1.06 4.16; Al(s) -1.57 1.30 0.06; Al(s) 1.75 -1.05 0.06; Ni(s) 0.96 1.35 -0.16; Ni(s) -0.77 -1.10 -0.21"}, "run_times": ["a search for a fragment's poses with the learned potential PET-MAD (67 atoms): 350 s on 16 vCPUs (AMD EPYC).", "relaxations with a learned potential, and not DFT (67 atoms): 19 s on one shared H100.", "rev-vdW-DF2 relaxation of a slab, 6 runs (64 to 67 atoms): 23 to 117 s each on 16 vCPUs (AMD EPYC).", "rev-vdW-DF2 single point on a slab, with a search for lower electronic states, 3 runs (64 to 67 atoms): 12 to 174 s each on 16 vCPUs (AMD EPYC).", "r²SCAN+rVV10 single point on a slab, with a search for lower electronic states, 2 runs (64 to 67 atoms): 68 to 128 s each on 16 vCPUs (AMD EPYC).", "optB88-vdW single point on a slab, with a search for lower electronic states, 2 runs (64 to 67 atoms): 25 to 34 s each on 16 vCPUs (AMD EPYC).", "RPBE single point on a slab, with a search for lower electronic states, 2 runs (64 to 67 atoms): 17 to 29 s each on 16 vCPUs (AMD EPYC).", "rev-vdW-DF2 force constants of an adsorbate by finite differences in the DFT code (67 atoms): 218 s on 16 vCPUs (AMD EPYC)."]}